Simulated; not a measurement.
{"formula": "C4H6NiO6", "space_group": "P2_1/c", "property": "infrared spectrum", "method": {"name": "r²SCAN+U+rVV10 (U = 2.4 eV on Ni), from the harmonic vibrations at Γ and the Born charges, with those charges from Berry phases, and with the electronic permittivity in HSE06", "program": "dft", "known_error": "In our tests of r²SCAN on 200 measured infrared and Raman lines of 41 crystals, half of the frequencies were within 1.6% and nine in ten within 7%, soft ones worst, but no intensity was compared with a measurement; none of those tests was on a magnet."}, "notes": ["In our tests HSE06's electronic permittivity was 5% below the measured one in MnO, and 7 to 25% below PBEsol+U's in four oxides.", "By symmetry, the optical modes are 24Ag + 24Bg, seen in Raman spectra alone; and 26Au + 25Bu, seen in infrared spectra alone.", "Only a few kinds of bond are examined in naming a mode's motion, so it may also stretch others.", "The lines are at their harmonic, transverse frequencies. Stability away from Γ wasn't calculated. Intensities are areas, averaged over directions and for a mole of the formula as it's written. A relative one has the largest as 100, and is null where symmetry forbids the line. Brackets give the direction of the field that is absorbed. Only the main shares of the kinetic energy are given.", "Harmonic stretches of bonds to H lie several per cent above the real ones.", "The remaining notes are on the crystal's structure and ground state.", "In our tests on oxides of divalent Mn or Ni, the gap in r²SCAN with a U was mostly too narrow, by up to 1.8 eV.", "r²SCAN+U+rVV10 can choose the wrong magnetic order, or give one to a crystal that really has none."], "values": {"infrared_active_lines": 51, "strongest_line_cm-1": 3114, "its_intensity_km_per_mol": 4751, "total_intensity_km_per_mol": 10783, "highest_polar_longitudinal_frequency_cm-1": 3220, "lines": [{"frequency_cm-1": 96, "symmetry": "Au (∥ b)", "relative_intensity": 0, "raman_active": false, "kinetic_energy": "Ni 51%, O 41%"}, {"frequency_cm-1": 103, "symmetry": "Ag", "relative_intensity": null, "raman_active": true, "kinetic_energy": "O 69%, C 28%", "motion": "shifts C₂H₃O₃ groups"}, {"frequency_cm-1": 109, "symmetry": "Ag", "relative_intensity": null, "raman_active": true, "kinetic_energy": "C 46%, O 42%", "motion": "shifts C₂H₃O₃ groups"}, {"frequency_cm-1": 124, "symmetry": "Bu (⊥ b)", "relative_intensity": 0, "raman_active": false, "kinetic_energy": "C 44%, H 22%, O 18%"}, {"frequency_cm-1": 132, "symmetry": "Bg", "relative_intensity": null, "raman_active": true, "kinetic_energy": "O 90%", "motion": "turns C₂H₃O₃ groups"}, {"frequency_cm-1": 132, "symmetry": "Au (∥ b)", "relative_intensity": 0, "raman_active": false, "kinetic_energy": "C 48%, H 27%"}, {"frequency_cm-1": 139, "symmetry": "Bg", "relative_intensity": null, "raman_active": true, "kinetic_energy": "C 59%, H 24%, O 16%", "motion": "shifts C₂H₃O₃ groups"}, {"frequency_cm-1": 141, "symmetry": "Bu (⊥ b)", "relative_intensity": 0, "raman_active": false, "kinetic_energy": "O 41%, Ni 31%, C 18%", "motion": "turns C₂H₃O₃ groups"}, {"frequency_cm-1": 159, "symmetry": "Bg", "relative_intensity": null, "raman_active": true, "kinetic_energy": "O 78%, C 18%", "motion": "turns C₂H₃O₃ groups"}, {"frequency_cm-1": 167, "symmetry": "Bu (⊥ b)", "relative_intensity": 0, "raman_active": false, "kinetic_energy": "O 66%, C 19%"}, {"frequency_cm-1": 170, "symmetry": "Ag", "relative_intensity": null, "raman_active": true, "kinetic_energy": "O 45%, C 31%, H 23%"}, {"frequency_cm-1": 172, "symmetry": "Au (∥ b)", "relative_intensity": 0, "raman_active": false, "kinetic_energy": "O 47%, Ni 34%"}, {"frequency_cm-1": 196, "symmetry": "Bg", "relative_intensity": null, "raman_active": true, "kinetic_energy": "O 67%, C 28%"}, {"frequency_cm-1": 203, "symmetry": "Ag", "relative_intensity": null, "raman_active": true, "kinetic_energy": "O 68%, C 24%"}, {"frequency_cm-1": 205, "symmetry": "Au (∥ b)", "relative_intensity": 0, "raman_active": false, "kinetic_energy": "O 75%, C 16%"}, {"frequency_cm-1": 214, "symmetry": "Au (∥ b)", "relative_intensity": 0, "raman_active": false, "kinetic_energy": "O 65%, C 26%"}, {"frequency_cm-1": 215, "symmetry": "Ag", "relative_intensity": null, "raman_active": true, "kinetic_energy": "O 71%, C 23%"}, {"frequency_cm-1": 221, "symmetry": "Bu (⊥ b)", "relative_intensity": 0, "raman_active": false, "kinetic_energy": "O 86%", "motion": "bends C₂H₃O₃ groups"}, {"frequency_cm-1": 224, "symmetry": "Bg", "relative_intensity": null, "raman_active": true, "kinetic_energy": "O 63%, H 21%, C 16%"}, {"frequency_cm-1": 228, "symmetry": "Au (∥ b)", "relative_intensity": 0, "raman_active": false, "kinetic_energy": "O 61%, C 17%", "motion": "shifts C₂H₃O₃ groups"}, {"frequency_cm-1": 231, "symmetry": "Ag", "relative_intensity": null, "raman_active": true, "kinetic_energy": "O 90%", "motion": "turns C₂H₃O₃ groups"}, {"frequency_cm-1": 235, "symmetry": "Bu (⊥ b)", "relative_intensity": 0, "raman_active": false, "kinetic_energy": "O 50%, Ni 32%"}, {"frequency_cm-1": 253, "symmetry": "Bu (⊥ b)", "relative_intensity": 3, "raman_active": false, "kinetic_energy": "Ni 58%, O 32%"}, {"frequency_cm-1": 259, "symmetry": "Au (∥ b)", "relative_intensity": 0, "raman_active": false, "kinetic_energy": "Ni 51%, O 45%"}, {"frequency_cm-1": 261, "symmetry": "Bg", "relative_intensity": null, "raman_active": true, "kinetic_energy": "O 64%, C 29%", "motion": "shifts C₂H₃O₃ groups"}, {"frequency_cm-1": 316, "symmetry": "Au (∥ b)", "relative_intensity": 1, "raman_active": false, "kinetic_energy": "Ni 56%, O 28%"}, {"frequency_cm-1": 321, "symmetry": "Ag", "relative_intensity": null, "raman_active": true, "kinetic_energy": "O 88%", "motion": "turns C₂H₃O₃ groups"}, {"frequency_cm-1": 323, "symmetry": "Bg", "relative_intensity": null, "raman_active": true, "kinetic_energy": "O 88%", "motion": "turns C₂H₃O₃ groups"}, {"frequency_cm-1": 327, "symmetry": "Bu (⊥ b)", "relative_intensity": 0, "raman_active": false, "kinetic_energy": "Ni 52%, O 34%"}, {"frequency_cm-1": 384, "symmetry": "Bu (⊥ b)", "relative_intensity": 1, "raman_active": false, "kinetic_energy": "O 60%, Ni 30%", "motion": "stretches Ni–O"}, {"frequency_cm-1": 385, "symmetry": "Au (∥ b)", "relative_intensity": 0, "raman_active": false, "kinetic_energy": "O 57%, Ni 34%", "motion": "stretches Ni–O"}, {"frequency_cm-1": 427, "symmetry": "Ag", "relative_intensity": null, "raman_active": true, "kinetic_energy": "O 87%", "motion": "bends C₂H₃O₃ groups"}, {"frequency_cm-1": 444, "symmetry": "Bu (⊥ b)", "relative_intensity": 0, "raman_active": false, "kinetic_energy": "O 81%", "motion": "bends C₂H₃O₃ groups"}, {"frequency_cm-1": 467, "symmetry": "Au (∥ b)", "relative_intensity": 2, "raman_active": false, "kinetic_energy": "O 84%", "motion": "bends C₂H₃O₃ groups"}, {"frequency_cm-1": 469, "symmetry": "Bg", "relative_intensity": null, "raman_active": true, "kinetic_energy": "O 95%", "motion": "bends C₂H₃O₃ groups"}, {"frequency_cm-1": 539, "symmetry": "Bg", "relative_intensity": null, "raman_active": true, "kinetic_energy": "O 81%", "motion": "bends C₂H₃O₃ groups"}, {"frequency_cm-1": 542, "symmetry": "Au (∥ b)", "relative_intensity": 0, "raman_active": false, "kinetic_energy": "O 80%", "motion": "bends C₂H₃O₃ groups"}, {"frequency_cm-1": 559, "symmetry": "Ag", "relative_intensity": null, "raman_active": true, "kinetic_energy": "O 53%, C 30%, H 17%", "motion": "bends C₂H₃O₃ groups"}, {"frequency_cm-1": 563, "symmetry": "Ag", "relative_intensity": null, "raman_active": true, "kinetic_energy": "O 49%, C 31%, H 19%", "motion": "bends C₂H₃O₃ groups"}, {"frequency_cm-1": 563, "symmetry": "Bu (⊥ b)", "relative_intensity": 0, "raman_active": false, "kinetic_energy": "C 48%, H 32%, O 20%", "motion": "bends C₂H₃O₃ groups"}, {"frequency_cm-1": 565, "symmetry": "Au (∥ b)", "relative_intensity": 0, "raman_active": false, "kinetic_energy": "C 49%, H 31%, O 20%", "motion": "bends C₂H₃O₃ groups"}, {"frequency_cm-1": 568, "symmetry": "Bu (⊥ b)", "relative_intensity": 2, "raman_active": false, "kinetic_energy": "O 82%", "motion": "bends C₂H₃O₃ groups"}, {"frequency_cm-1": 569, "symmetry": "Bg", "relative_intensity": null, "raman_active": true, "kinetic_energy": "C 49%, H 31%, O 19%", "motion": "bends C₂H₃O₃ groups"}, {"frequency_cm-1": 716, "symmetry": "Bu (⊥ b)", "relative_intensity": 5, "raman_active": false, "kinetic_energy": "O 51%, C 30%, H 18%", "motion": "bends C₂H₃O₃ groups"}, {"frequency_cm-1": 717, "symmetry": "Ag", "relative_intensity": null, "raman_active": true, "kinetic_energy": "O 53%, C 34%", "motion": "bends C₂H₃O₃ groups"}, {"frequency_cm-1": 736, "symmetry": "Bg", "relative_intensity": null, "raman_active": true, "kinetic_energy": "O 52%, C 39%", "motion": "bends C₂H₃O₃ groups"}, {"frequency_cm-1": 746, "symmetry": "Au (∥ b)", "relative_intensity": 0, "raman_active": false, "kinetic_energy": "O 52%, C 38%", "motion": "bends C₂H₃O₃ groups"}, {"frequency_cm-1": 851, "symmetry": "Au (∥ b)", "relative_intensity": 2, "raman_active": false, "kinetic_energy": "H 77%", "motion": "bends C₂H₃O₃ groups"}, {"frequency_cm-1": 869, "symmetry": "Bu (⊥ b)", "relative_intensity": 3, "raman_active": false, "kinetic_energy": "H 73%, C 19%", "motion": "bends C₂H₃O₃ groups"}, {"frequency_cm-1": 875, "symmetry": "Bg", "relative_intensity": null, "raman_active": true, "kinetic_energy": "H 72%", "motion": "bends C₂H₃O₃ groups"}, {"frequency_cm-1": 884, "symmetry": "Ag", "relative_intensity": null, "raman_active": true, "kinetic_energy": "H 70%, C 20%", "motion": "bends C₂H₃O₃ groups"}, {"frequency_cm-1": 961, "symmetry": "Au (∥ b)", "relative_intensity": 0, "raman_active": false, "kinetic_energy": "O 46%, C 29%, H 25%"}, {"frequency_cm-1": 961, "symmetry": "Bg", "relative_intensity": null, "raman_active": true, "kinetic_energy": "O 44%, H 29%, C 27%"}, {"frequency_cm-1": 962, "symmetry": "Bu (⊥ b)", "relative_intensity": 0, "raman_active": false, "kinetic_energy": "O 52%, C 29%, H 19%"}, {"frequency_cm-1": 969, "symmetry": "Ag", "relative_intensity": null, "raman_active": true, "kinetic_energy": "O 47%, H 27%, C 26%"}, {"frequency_cm-1": 1018, "symmetry": "Au (∥ b)", "relative_intensity": 0, "raman_active": false, "kinetic_energy": "C 55%, H 40%", "motion": "bends C₂H₃O₃ groups"}, {"frequency_cm-1": 1018, "symmetry": "Bg", "relative_intensity": null, "raman_active": true, "kinetic_energy": "C 55%, H 41%", "motion": "bends C₂H₃O₃ groups"}, {"frequency_cm-1": 1020, "symmetry": "Bu (⊥ b)", "relative_intensity": 0, "raman_active": false, "kinetic_energy": "C 55%, H 39%", "motion": "bends C₂H₃O₃ groups"}, {"frequency_cm-1": 1023, "symmetry": "Ag", "relative_intensity": null, "raman_active": true, "kinetic_energy": "C 56%, H 38%", "motion": "bends C₂H₃O₃ groups"}, {"frequency_cm-1": 1060, "symmetry": "Ag", "relative_intensity": null, "raman_active": true, "kinetic_energy": "C 53%, O 39%", "motion": "stretches C–O"}, {"frequency_cm-1": 1062, "symmetry": "Bu (⊥ b)", "relative_intensity": 5, "raman_active": false, "kinetic_energy": "C 53%, O 41%", "motion": "stretches C–O"}, {"frequency_cm-1": 1071, "symmetry": "Bg", "relative_intensity": null, "raman_active": true, "kinetic_energy": "C 51%, O 40%", "motion": "stretches C–O"}, {"frequency_cm-1": 1075, "symmetry": "Au (∥ b)", "relative_intensity": 2, "raman_active": false, "kinetic_energy": "C 54%, O 39%", "motion": "stretches C–O"}, {"frequency_cm-1": 1259, "symmetry": "Bg", "relative_intensity": null, "raman_active": true, "kinetic_energy": "H 92%", "motion": "bends C₂H₃O₃ groups"}, {"frequency_cm-1": 1260, "symmetry": "Au (∥ b)", "relative_intensity": 1, "raman_active": false, "kinetic_energy": "H 92%", "motion": "bends C₂H₃O₃ groups"}, {"frequency_cm-1": 1262, "symmetry": "Ag", "relative_intensity": null, "raman_active": true, "kinetic_energy": "H 93%", "motion": "bends C₂H₃O₃ groups"}, {"frequency_cm-1": 1272, "symmetry": "Bu (⊥ b)", "relative_intensity": 0, "raman_active": false, "kinetic_energy": "H 92%", "motion": "bends C₂H₃O₃ groups"}, {"frequency_cm-1": 1314, "symmetry": "Bu (⊥ b)", "relative_intensity": 9, "raman_active": false, "kinetic_energy": "H 83%", "motion": "bends C₂H₃O₃ groups"}, {"frequency_cm-1": 1316, "symmetry": "Au (∥ b)", "relative_intensity": 2, "raman_active": false, "kinetic_energy": "H 82%", "motion": "bends C₂H₃O₃ groups"}, {"frequency_cm-1": 1318, "symmetry": "Ag", "relative_intensity": null, "raman_active": true, "kinetic_energy": "H 80%", "motion": "bends C₂H₃O₃ groups"}, {"frequency_cm-1": 1333, "symmetry": "Bg", "relative_intensity": null, "raman_active": true, "kinetic_energy": "H 84%", "motion": "bends C₂H₃O₃ groups"}, {"frequency_cm-1": 1405, "symmetry": "Au (∥ b)", "relative_intensity": 2, "raman_active": false, "kinetic_energy": "C 36%, H 33%, O 31%", "motion": "stretches C–O symmetrically"}, {"frequency_cm-1": 1418, "symmetry": "Ag", "relative_intensity": null, "raman_active": true, "kinetic_energy": "H 43%, C 31%, O 25%"}, {"frequency_cm-1": 1418, "symmetry": "Bu (⊥ b)", "relative_intensity": 5, "raman_active": false, "kinetic_energy": "H 38%, C 35%, O 27%"}, {"frequency_cm-1": 1422, "symmetry": "Bg", "relative_intensity": null, "raman_active": true, "kinetic_energy": "H 47%, C 28%, O 25%"}, {"frequency_cm-1": 1434, "symmetry": "Ag", "relative_intensity": null, "raman_active": true, "kinetic_energy": "H 84%", "motion": "bends C₂H₃O₃ groups"}, {"frequency_cm-1": 1436, "symmetry": "Bu (⊥ b)", "relative_intensity": 4, "raman_active": false, "kinetic_energy": "H 89%", "motion": "bends C₂H₃O₃ groups"}, {"frequency_cm-1": 1436, "symmetry": "Au (∥ b)", "relative_intensity": 0, "raman_active": false, "kinetic_energy": "H 90%", "motion": "bends C₂H₃O₃ groups"}, {"frequency_cm-1": 1442, "symmetry": "Bg", "relative_intensity": null, "raman_active": true, "kinetic_energy": "H 80%, C 16%", "motion": "bends C₂H₃O₃ groups"}, {"frequency_cm-1": 1478, "symmetry": "Bu (⊥ b)", "relative_intensity": 8, "raman_active": false, "kinetic_energy": "H 48%, C 37%, O 15%"}, {"frequency_cm-1": 1483, "symmetry": "Ag", "relative_intensity": null, "raman_active": true, "kinetic_energy": "H 50%, C 35%", "motion": "bends C₂H₃O₃ groups"}, {"frequency_cm-1": 1489, "symmetry": "Bg", "relative_intensity": null, "raman_active": true, "kinetic_energy": "H 49%, C 37%"}, {"frequency_cm-1": 1491, "symmetry": "Au (∥ b)", "relative_intensity": 0, "raman_active": false, "kinetic_energy": "H 52%, C 35%", "motion": "bends C₂H₃O₃ groups"}, {"frequency_cm-1": 1567, "symmetry": "Ag", "relative_intensity": null, "raman_active": true, "kinetic_energy": "C 69%, O 24%", "motion": "stretches C–O antisymmetrically"}, {"frequency_cm-1": 1582, "symmetry": "Au (∥ b)", "relative_intensity": 20, "raman_active": false, "kinetic_energy": "C 69%, O 26%", "motion": "stretches C–O antisymmetrically"}, {"frequency_cm-1": 1593, "symmetry": "Bu (⊥ b)", "relative_intensity": 30, "raman_active": false, "kinetic_energy": "C 70%, O 25%", "motion": "stretches C–O antisymmetrically"}, {"frequency_cm-1": 1663, "symmetry": "Bg", "relative_intensity": null, "raman_active": true, "kinetic_energy": "C 69%, O 28%", "motion": "stretches C–O antisymmetrically"}, {"frequency_cm-1": 3023, "symmetry": "Bu (⊥ b)", "relative_intensity": 6, "raman_active": false, "kinetic_energy": "H 95%", "motion": "stretches C–H symmetrically"}, {"frequency_cm-1": 3024, "symmetry": "Au (∥ b)", "relative_intensity": 1, "raman_active": false, "kinetic_energy": "H 95%", "motion": "stretches C–H symmetrically"}, {"frequency_cm-1": 3026, "symmetry": "Ag", "relative_intensity": null, "raman_active": true, "kinetic_energy": "H 95%", "motion": "stretches C–H symmetrically"}, {"frequency_cm-1": 3028, "symmetry": "Bg", "relative_intensity": null, "raman_active": true, "kinetic_energy": "H 95%", "motion": "stretches C–H symmetrically"}, {"frequency_cm-1": 3091, "symmetry": "Au (∥ b)", "relative_intensity": 0, "raman_active": false, "kinetic_energy": "H 91%", "motion": "stretches C–H antisymmetrically"}, {"frequency_cm-1": 3091, "symmetry": "Bu (⊥ b)", "relative_intensity": 0, "raman_active": false, "kinetic_energy": "H 91%", "motion": "stretches C–H antisymmetrically"}, {"frequency_cm-1": 3091, "symmetry": "Ag", "relative_intensity": null, "raman_active": true, "kinetic_energy": "H 91%", "motion": "stretches C–H antisymmetrically"}, {"frequency_cm-1": 3092, "symmetry": "Bg", "relative_intensity": null, "raman_active": true, "kinetic_energy": "H 91%", "motion": "stretches C–H antisymmetrically"}, {"frequency_cm-1": 3105, "symmetry": "Ag", "relative_intensity": null, "raman_active": true, "kinetic_energy": "H 93%", "motion": "stretches O–H"}, {"frequency_cm-1": 3114, "symmetry": "Bu (⊥ b)", "relative_intensity": 100, "raman_active": false, "kinetic_energy": "H 93%", "motion": "stretches O–H"}, {"frequency_cm-1": 3127, "symmetry": "Bg", "relative_intensity": null, "raman_active": true, "kinetic_energy": "H 93%", "motion": "stretches O–H"}, {"frequency_cm-1": 3141, "symmetry": "Au (∥ b)", "relative_intensity": 2, "raman_active": false, "kinetic_energy": "H 93%", "motion": "stretches O–H"}]}, "structure": {"cell": {"a": 4.978, "b": 6.894, "c": 8.951, "beta": 108.45}, "sites": [["Ni", "2a", 0, 0, 0], ["H", "4e", 0.2088, 0, 0.4163], ["H", "4e", 0.3472, 0.1851, 0.3234], ["H", "4e", 0.4695, 0.198, 0.0668], ["C", "4e", 0.0985, 0.7026, 0.2162], ["C", "4e", 0.1988, 0.1548, 0.3879], ["O", "4e", 0.1984, 0.617, 0.3473], ["O", "4e", 0.239, 0.6739, 0.6691], ["O", "4e", 0.265, 0.2332, 0.0289]], "relaxed_in": "r²SCAN+U+rVV10 (U = 2.4 eV on Ni)", "starting_structure": "a measured one from the Crystallography Open Database"}, "ground_state": {"method": "r²SCAN+U+rVV10", "program": "dft", "energy_above_hull_meV_per_atom": 146, "magnetic_order": "antiferromagnetic"}, "notes_on_the_results": {"notes": ["The Born charges, as means over directions and each element's atoms, are 2.07 for Ni, 0.29 for H, 1.03 for C and −1.32 for O. A line's dipole needn't follow from the mean Born charges, since their principal values run from 1.36 to 2.55 for Ni, from −0.08 to 1.62 for H, from −0.30 to 3.15 for C and from −2.63 to −0.59 for O.", "The remaining notes are on the crystal's structure and ground state.", "Its volume ends 10% smaller and its cell's b ends 10% shorter than in the measured structure from which it began. The calculation leaves out thermal and zero-point expansion."]}, "run_times": {"this_property": ["r²SCAN+U+rVV10 finite-difference Γ-point phonons with their ground state (34 atoms, 36 k-points, spin-polarised): 24 min on 16 vCPUs (Intel Xeon).", "r²SCAN+U+rVV10 single point with Berry-phase polarisation, 52 runs (34 atoms, 60 k-points, spin-polarised): 10 to 51 s each on 16 vCPUs, summing to 24 min.", "HSE06 single point (34 atoms, 12 k-points, spin-polarised): 29 s on 16 vCPUs (Intel Xeon).", "HSE06 DFPT permittivity and Born charges with their ground state (34 atoms, 12 k-points, further k-points of its own for the field's response, spin-polarised): 4.5 min on 32 vCPUs (Intel Xeon).", "Together these used 15 vCPU-hours."]}}